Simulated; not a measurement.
{"formula": "SrMgAg2Sn2", "space_group": "P-3m1", "property": "optical response and colour of a metal", "method": {"name": "r²SCAN", "program": "dft", "known_error": "In our tests on 21 metals, its reflectance near 633 nm missed the measured one by 4 percentage points in the median, but by 19 to 28 in copper, TiN and AuAl₂, and in an earlier test by 38 in VN."}, "notes": ["The spectrum is that of independent particles, without local fields or spin–orbit coupling. The free electrons' damping isn't calculated, but taken as 0.1 eV. The transitions between bands are smeared by 0.1 eV, and their lifetimes, which would smooth peaks and dips, are left out.", "A reflectance is a flat surface's at normal incidence, and the colour is that of its mirror reflection in daylight. They and ε are means over polarisations. The film is free-standing and has that mean ε, and the sunlight is AM1.5G. The sphere is far smaller than the wavelength, and a value for a range is a mean over photon energy. The dip is the lowest clear local minimum from 390 to 750 nm, and its place is only rough.", "r²SCAN puts the filled d bands of Ag too high, so any transitions from them begin too low, in a true metal by some tenths of an eV.", "The lowest plasmon is taken as the first energy at which ε₁ rises through zero with an ε₂ under 2, or under 5 if that zero is sharp. The strongest peak of energy loss can lie far higher. Over 8 eV ε₁ often grazes zero, so the plasmon can be many eV wide, and another zero could have counted. Its energy hasn't been tested against measurement."], "values": {"unscreened_plasma_energy_of_free_electrons_eV": 4.66, "least_unscreened_plasma_energy_over_polarisations_eV": 4.1, "polarisation_of_plasmon_and_onset": "across c", "lowest_plasmon_eV": 11.23, "interband_onset_eV": null, "reflectance_percent": {"450 nm": 48, "550 nm": 36, "633 nm": 43, "650 nm": 41}, "permittivity_at_633_nm": {"ε1": 3.6, "ε2": 9.8}, "dip_in_reflectance": {"wavelength_nm": 540, "reflectance_percent": 36}, "interband_ε2": {"0.5 eV": 45, "0.75 eV": 26, "1 eV": 17, "1.25 eV": 13, "1.5 eV": 11, "2 eV": 9.7, "3 eV": 17, "5 eV": 5.3}, "colour_CIELAB": {"L*": 69, "a*": 9, "b*": -9, "C*": 13}, "sunlight_absorbed_by_an_opaque_piece_percent": 46, "daylight_through_a_10_nm_film_percent": 37, "width_of_hyperbolic_range_eV": 0.0, "absorption_of_a_small_sphere_in_water_um2_per_um3": {"400 to 700 nm": 15, "700 to 1350 nm": 11}, "mean_interband_ε2_from_800_to_2500_nm": 20}, "structure": {"cell": {"a": 4.694, "c": 7.755}, "sites": [["Sr", "1a", 0, 0, 0], ["Mg", "1b", 0, 0, 0.5], ["Ag", "2d", "1/3", "2/3", 0.3434], ["Sn", "2d", "1/3", "2/3", 0.7317]], "relaxed_in": "r²SCAN", "starting_structure": "a calculated one from the Alexandria database"}, "ground_state": {"method": "r²SCAN", "program": "dft", "energy_above_hull_meV_per_atom": 44, "magnetic_order": "none"}, "notes_on_the_results": {"notes": ["The free electrons' plasma energy is 4.66 eV (4.9 across c and 4.1 along c). The plasmon is given for light polarised across c, where the crystal conducts best. That polarisation's ε₁ first rises through zero at 1.66 eV, but with an ε₂ of 6.4 that is too damped to count as a plasmon. The lowest zero that is sharp, or has little loss, is the plasmon at 11.23 eV. By axis, the lowest plasmons are: none under 8 eV (a zero at 1.66 eV is too damped) across c and 2.20 eV along c.", "Up to 8 eV, the mean ε₂ of the transitions between bands has a local peak of 18 at 2.8 eV. For light polarised across c, the ε₂ of the transitions between bands is already over 1 at 0.3 eV, the lowest energy that is looked at, so no onset is given. A clear window, in which it stays under 1 just above the plasmon, is looked for only where the plasmon lies under 5 eV.", "At 633 nm, by axis, ε is 8.0 + 10i across c and −5.3 + 9.6i along c. Depending on the polarisation, it reflects 36% across c and 56% along c, a contrast of 20 points.", "Between 0.5 and 5 eV, a small sphere of it in water absorbs with its most prominent peak at 2.12 eV, where its cross-section for each volume is 22 μm² per μm³ and ε is −2.5 + 4.6i for the polarisation that absorbs most. By 5 eV that cross-section has risen further, to 103. The sphere's plasmon needs ε₁ near −3.5 and a small ε₂.", "From 2.82 eV to 3.38 eV, ε₁ is negative for one polarisation and positive for another, and that is the widest of several such stretches. But to count as hyperbolic it has to be larger in size than ε₂ in both, and no such range is 0.05 eV wide. Within that stretch it comes nearest at 3.05 eV, where ε is −5.5 + 18i across c and 3.6 + 12i along c."]}, "run_times": {"this_property": ["r²SCAN single point with independent-particle optics (6 atoms, 450 k-points, 91 bands, k·p interpolation between the k-points): 66 s on 4 vCPUs (AMD EPYC)."]}}